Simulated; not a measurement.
{"formula": "Nb2NiAu", "space_group": "P4/mmm", "property": "relaxed structure and formation energy", "method": {"name": "r²SCAN", "program": "our DFT code", "known_error": "On magnetic metals in our tests, it missed measured formation enthalpies by 0.08 eV per atom and volumes by 2% on average. Its competing phases and elements may have used any of our builds. Put on one zero, their energies agreed within 0.13 meV per atom in nine of ten, but about one magnetic run in fifty ended in another state."}, "notes": ["A learned potential took the relaxation's first steps, and DFT finished it. No distortion of lower symmetry was looked for, except any that an order of spins or orbitals brings, so the crystal may be unstable against one.", "The values with spin–orbit coupling rest on a further run, with no atom moved and the spins started along c. All the others leave it out. In our tests on six compounds, our DFT code and VASP differed by 0.01 eV per atom on average in the coupling's effect on the formation energy.", "The hull is built from a list of measured and predicted phases of these elements, in the same method. Most of those were relaxed by a learned potential and then loosely by DFT, which in a few left the potential's cell as it was.", "In our tests the cohesive energies of 22 transition metals missed by 0.4 eV per atom on average, and a compound carries its elements' errors in proportion.", "The states at the Fermi level are averaged over about 0.1 eV.", "The formation energy is relative to bcc Nb, ferromagnetic fcc Ni and fcc Au.", "Our list of phases has no other structure of this formula, so none was compared."], "caution": "Some of these results are doubtful; see the notes after them.", "values": {"formation_energy_eV_per_atom": -0.129, "energy_above_hull_meV_per_atom": 89, "cohesive_energy_eV_per_atom": 5.36, "band_gap_eV": 0.0, "states_at_fermi_level_per_eV_per_atom": 0.66, "unenhanced_sommerfeld_coefficient_mJ_per_K2_per_mol_of_atoms": 1.56, "density_g_per_cm3": 11.67, "volume_Å3_per_atom": 15.7, "magnetic_order": "antiferromagnetic", "kind_of_order_is_decided_in_this_method": false, "net_moment_μB_per_formula_unit": 0.0, "formation_energy_with_spin_orbit_eV_per_atom": -0.159, "band_gap_with_spin_orbit_eV": 0.0, "states_at_fermi_level_with_spin_orbit_per_eV_per_atom": 0.66, "dimensions_of_bonding": 3, "is_polar": false, "nearest_neighbours_Å": {"Nb–Nb": 2.76, "Ni–Au": 2.76}, "neighbours": {"Nb": "4 Nb at 2.76 Å, 4 Ni at 2.84 Å and 4 Au at 2.84 Å [cuboctahedron]", "Ni": "4 Au at 2.76 Å and 8 Nb at 2.84 Å [cuboctahedron]", "Au": "4 Ni at 2.76 Å and 8 Nb at 2.84 Å [cuboctahedron]"}, "shortest_distances_of_other_pairs_Å": {"Ni–Ni": 3.9, "Au–Au": 3.9}, "lowest_mixture_of_other_formulas": [{"formula": "Nb3Au2", "space_group": "I4/mmm", "share_of_atoms": 0.625, "formation_energy_eV_per_atom": -0.193, "structure_is_from": "the Materials Project"}, {"formula": "NbNi3", "space_group": "Pmmn", "share_of_atoms": 0.267, "formation_energy_eV_per_atom": -0.281, "structure_is_from": "the Materials Project"}, {"formula": "Nb7Ni6", "space_group": "R-3m", "share_of_atoms": 0.108, "formation_energy_eV_per_atom": -0.21, "structure_is_from": "the Materials Project"}], "energy_above_that_mixture_meV_per_atom": 89}, "structure": {"cell": {"a": 3.904, "c": 4.121}, "sites": [["Nb", "2e", 0, 0.5, 0.5], ["Ni", "1a", 0, 0, 0], ["Au", "1c", 0.5, 0.5, 0]], "relaxed_in": "r²SCAN", "before_relaxation": {"source": "a calculated one from the Alexandria database", "space_group": "P4/mmm", "cell": {"a": 3.951, "c": 4.135}, "sites": [["Nb", "2e", 0, 0.5, 0.5], ["Ni", "1a", 0, 0, 0], ["Au", "1c", 0.5, 0.5, 0]]}}, "notes_on_the_results": {"notes": ["The magnetic order is undecided, since the lowest states are too close to rank with confidence. Only some starts reach its moments, and DFT often gives such a metal moments that the real one lacks, so this one's may not be real."]}, "run_times": {"relaxation_and_ground_state": ["The learned potential PET-OMat, first guess at the structure, which DFT may not use (4 atoms): 7 s on 4 vCPUs (Intel Xeon).", "Our DFT code, r²SCAN single point, 14 runs: from 3 s (4 atoms, 128 k-points, spin-polarised) to 36 s (8 atoms, 250 k-points, spin-polarised, light settings) on 4 vCPUs, summing to 2.9 min.", "Our DFT code, r²SCAN single point (8 atoms, 12×12×12 k-mesh, spin-polarised): 14 s on 16 vCPUs (AMD EPYC).", "Our DFT code, r²SCAN relaxation, 4 runs (4 atoms, 588 k-points, spin-polarised): from 9 s (6 steps) to 29 s (5 steps) on 4 vCPUs, summing to 72 s.", "Our DFT code, r²SCAN relaxation, 3 runs: from 7 s (4 atoms, 3,456 k-points, 5 steps) to 45 s (8 atoms, 12×12×12 k-mesh, spin-polarised, 4 steps) on 16 vCPUs, summing to 67 s.", "Our DFT code, r²SCAN single point with band energies (8 atoms, 12×12×12 k-mesh, bands at 153 k-points, spin-polarised): 33 s on 16 vCPUs (Intel Xeon).", "Our DFT code, r²SCAN single point with density of states (8 atoms, 6×6×6 k-mesh, 12×12×12 k-mesh for the density of states, spin-polarised): 13 s on 16 vCPUs (Intel Xeon).", "Our DFT code, r²SCAN+SOC single point with density of states (8 atoms, 6×6×6 k-mesh, 12×12×12 k-mesh for the density of states): 95 s on 16 vCPUs (Intel Xeon).", "Together these used 76 vCPU-minutes."]}}